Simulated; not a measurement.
{"material": "amorphous Zr₆₂Nb₃₁Zn₇ oxide", "family": "optical oxide films and glasses", "design": {"base": "Zr", "second": "Zn", "second_percent": 7, "third": "Nb", "third_percent": 31, "fourth": null, "fourth_percent": 0}, "nominal_atomic_percent": {"Nb": 10.05, "O": 67.59, "Zn": 2.27, "Zr": 20.1}, "method": "The learned potential PET-MAD-S 1.6 cooled 6 melts of about 99 atoms (starting temperature 3700 to 4400 K) at 81 to 97 K/ps, with its pressure corrected to DFT's, to 45% of their starting temperature, and then to 300 K in a few ps. r²SCAN+rVV10 then relaxed each glass's atoms and volume at 0 K. Springs kept the hot anions from pairing. So fast a quench leaves more disorder than a real glass has, and the composition may really crystallise or unmix. VASP then calculated the cells in r²SCAN+rVV10 at one k-point, without spin. A cell counts as relaxed if no force is over 0.15 eV/Å. A learned potential proposes how the ions follow a strain or a field, and directions in which it slides are pinned. That can leave one cell's modulus a fifth too high. The moduli are Voigt's averages, an upper bound. Neighbours are counted within 1.32 times the cation's usual distance to its three nearest anions, and their means are over the cations. The mean bond length averages each kind of bond's median. The formation energy is from the elements' crystals and molecules, whose runs had their own cutoff and k-meshes, with no correction. The electrons' responses are plain r²SCAN's. The spectrum is of independent electrons on a finer mesh, with the empty bands raised by HSE06's shift. Tauc's line is fitted where α is 30,000 to 200,000 per cm, and no gap is given where it ends well below the cells' lowest transitions. The index is at 633 nm, from ε∞ in a finite field, with that spectrum's dispersion.", "check_against_measurements": {"summary": "Against measurements on dense films and bulk glasses of oxides and oxynitrides, this method's mean error, and its root-mean-square error in a change, were: density 1% low and 5% (45 cases); Young's modulus 18% low and 21% (29 cases); index 1% high and 3% (34 cases); dielectric constant κ 3% low and 37% (76 cases); Tauc gap 13% low and 23% (31 cases, and 1 with no value). Over amorphous materials of all sorts, they were 1% high and 2% for 50 bond lengths, and 1% high and 13% for 53 coordination numbers. No formation energy or thermal conductivity was compared.", "properties": {"density": {"bar": "met", "least_change_taken_as_resolved": "12%"}, "Young's modulus": {"bar": "missed, with an error in a change of 21% (23% among films), against a bar of 11% and 64% for predicting no change", "least_change_taken_as_resolved": "26%"}, "refractive index": {"bar": "missed, with an error in a change of 4.1% among films, against a bar of 3.5% and 19% for predicting no change", "least_change_taken_as_resolved": "7%"}, "dielectric constant κ": {"bar": "missed, with an error in a change of 37% (45% among films), against a bar of 15% and 90% for predicting no change", "least_change_taken_as_resolved": "57%"}, "Tauc gap": {"bar": "missed, with an error in a change of 23%, against a bar of 9% and 39% for predicting no change", "least_change_taken_as_resolved": "26%"}, "mean bond length": {"bar": "missed, with an error in a change of 2.7% among films, against a bar of 2% and 22% for predicting no change", "least_change_taken_as_resolved": "4%"}, "mean coordination number": {"bar": "missed, with an error in a change of 13% (15% among films), against a bar of 10% and 69% for predicting no change", "least_change_taken_as_resolved": "17%"}}}, "known_limit": "In the comparison with measurements, five of nine films with much La or Zr had a calculated κ of 1.6 to 1.8 times the measured one, though two of LaLuO₃ had a third too little. So a rise in κ that comes from adding either may not be real.", "density_g_per_cm3": {"mean": 5.238, "standard_error": 0.068, "cells": 6}, "youngs_modulus_gpa": {"mean": 115.396, "standard_error": 3.48, "cells": 5}, "refractive_index": {"mean": 2.211, "standard_error": 0.022, "cells": 4}, "static_dielectric_constant": {"mean": 25.004, "standard_error": 1.766, "cells": 4}, "tauc_gap_ev": {"mean": 4.363, "standard_error": 0.151, "cells": 4}, "mean_coordination": {"mean": 6.171, "standard_error": 0.075, "cells": 6}, "mean_bond_length_angstrom": {"mean": 2.081, "standard_error": 0.004, "cells": 6}, "formation_energy_ev_per_atom": {"mean": -3.284, "standard_error": 0.011, "cells": 6}, "reuss_lower_bound_on_youngs_modulus_gpa": 103.557, "neighbours": {"Nb": {"O": {"number": 5.9, "median_distance_angstrom": 1.991}}, "O": {"Nb": {"number": 0.878, "median_distance_angstrom": 1.991}, "Zn": {"number": 0.149, "median_distance_angstrom": 2.01}, "Zr": {"number": 1.928, "median_distance_angstrom": 2.128}}, "Zn": {"O": {"number": 4.615, "median_distance_angstrom": 2.01}}, "Zr": {"O": {"number": 6.475, "median_distance_angstrom": 2.128}}}, "spectrum": {"note": "Near and below the gap it includes the defect states that so fast a quench leaves.", "photon_energy_ev": [3.4, 3.9, 4.4, 4.9, 5.4, 5.9, 6.4, 6.9, 7.4], "epsilon_2": [0.0, 0.002, 0.071, 0.528, 1.644, 3.402, 4.81, 5.618, 5.874]}, "notes_on_the_results": {"remarks": ["Cell 2 gave no elastic constants. They came out unstable, which this method's noise can cause.", "HSE06's highest filled and lowest empty levels at Γ, which may be a defect's, lie 4.43, 3.86, 4.29, 4.79 eV apart in the cells. It puts the six levels on each side of the gap 1.11 eV further apart, on average, than r²SCAN does.", "Tauc's line is fitted to the cells' mean r²SCAN spectrum of independent electrons, raised by that much, where α is 30,000 to 200,000 cm⁻¹. α first reaches 10,000 cm⁻¹ at 4.50 eV and 100,000 cm⁻¹ at 5.20 eV.", "The cells' own indices are 2.202, 2.274, 2.187, 2.178, and those cells' mean density is 5.266 g/cm³."]}, "run_times": ["melt and quench on the learned potential PET-MAD-S 1.6 (with VASP's single points, to correct its pressure), 6 runs (99 to 101 atoms): 3,876 to 4,420 s each on 4 vCPUs (Intel Xeon).", "r²SCAN+rVV10 relaxation in VASP, 6 runs (99 to 101 atoms): 805 to 2,054 s each on 16 vCPUs (AMD EPYC, Intel Xeon).", "r²SCAN response to a field in VASP, 4 runs (99 to 101 atoms): 2,154 to 3,118 s each on 16 vCPUs (AMD EPYC).", "r²SCAN+rVV10 force constants in VASP, 4 runs (99 to 101 atoms): 736 to 1,153 s each on 16 vCPUs (AMD EPYC, Intel Xeon).", "r²SCAN+rVV10 elastic constants in VASP, 5 runs (99 to 101 atoms): 1,591 to 2,805 s each on 16 vCPUs (AMD EPYC, Intel Xeon).", "HSE06 levels in VASP, 4 runs (99 to 101 atoms): 167 to 320 s each on 16 vCPUs (AMD EPYC).", "r²SCAN optical spectrum in VASP, 4 runs (99 to 101 atoms): 856 to 1,128 s each on 16 vCPUs (AMD EPYC).", "r²SCAN+rVV10 elastic constants in VASP, with no result: 2,356 s on 16 vCPUs (AMD EPYC)."]}